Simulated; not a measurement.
{"formula": "TiSnO4", "space_group": "I4_1md", "property": "point defect", "of": {"defect": "O vacancy", "site": ["O", "8b", 0, 0.1965, 0.2363]}, "method": {"name": "DD-RSH-CAM supercell at one k-point, with the atoms held where r²SCAN left them after a search in PBEsol, and corrected for its size", "program": "VASP 6.6.1, with our DFT code for the band gap and the permittivities, and pydefect 0.10.1 for the correction", "known_error": "Seven anion vacancies' levels were 0.2 eV from measured ones on average."}, "notes": ["VASP then ran DD-RSH-CAM on four of the defect's structures and on the perfect cell, with the atoms held. Those are the states that were stable in r²SCAN or might become so, and the hybrid hasn't tested any other charge. The valence-band top is the perfect cell's highest level, moved by r²SCAN's step from its k-point to the true top, and the gap of 4.5 eV is DD-RSH-CAM's by our DFT code. These values leave out spin–orbit coupling, which hardly changes the ground state's gap. DD-RSH-CAM's share of exact exchange falls from 100% at short range to 19% at long range, which is the inverse of the crystal's electronic permittivity, and is half way between at 0.3 Å. Where a band edge is made of d levels whose shell isn't full, DD-RSH-CAM's gap can be far too wide: by 1 to 3 eV in the monoxides from MnO to NiO (Liu et al., 2020, J. Phys.: Condens. Matter 32, 015502). In our tests it is 0.7 eV too wide in TiO₂, whose shell is empty, and in LiCoO₂, whose cobalt has no moment, it is 6.5 eV where HSE06 gives 4.2.", "The remaining notes are on the crystal's structure and ground state.", "The gap in r²SCAN is typically 20 to 30% too narrow, by our tests."], "caution": "Some of these results are doubtful; see the notes after them.", "values": {"host_band_gap_eV": 4.55, "stable_charges": [2, 0], "further_charges_may_be_stable": true, "transition_levels": [{"charges": "+2/0", "above_valence_band_eV": 3.41, "below_conduction_band_eV": 1.14}]}, "structure": {"cell": {"a": 6.618, "c": 6.177}, "sites": [["Ti", "4a", 0, 0, 0], ["Sn", "4a", 0, 0, 0.4978], ["O", "8b", 0, 0.1932, 0.7589], ["O", "8b", 0, 0.1965, 0.2363]], "relaxed_in": "r²SCAN", "starting_structure": "a calculated one from the Alexandria database"}, "ground_state": {"method": "r²SCAN", "program": "our DFT code", "energy_above_hull_meV_per_atom": 49, "magnetic_order": "none"}, "notes_on_the_results": {"notes": ["Charges from +2 to 0 were calculated, in a supercell of 96 atoms whose images lie 11.2 Å apart. There, at one mean-value k-point, away from Γ, VASP relaxed seven defect structures with PBEsol, and then, with r²SCAN, the best at each charge that the defect held. A relaxation stops, often at its first step in the second functional, once it is predicted to gain under 4 meV more in the first or 8 meV in the second, and that gain is counted. One that runs out of steps may have up to 50 meV left. The size correction (after Kumagai and Oba) uses a static permittivity of 26 to 137 by axis. Of two sites it is on the one that is lowest at a charge of +2, by 0.32 eV in PBEsol. Its other charges were started only there, and on another site its levels may differ.", "As the Fermi level rises through the gap, the defect's charge goes from +2 to 0. (+2/0) lies 3.41 eV above the valence-band top and 1.14 eV below the conduction-band bottom. It takes more than one electron at once, but there the charge +1 lies 0.03 eV higher, so near that a negative U isn't shown. No negative state was found to be stable in the gap.", "Counting from the valence-band top, the study from r²SCAN's energies, in HSE06's gap of 3.4 eV, has (+2/0) at 2.63 eV. That puts (+2/0) 0.80 eV below HSE06's conduction-band bottom.", "At a charge of +2, its 2 nearest Ti (at first 1.95 to 2.01 Å away) move about 0.3 Å outwards, and its nearest Sn (at first 2.07 Å away) moves about 0.2 Å outwards. At a charge of 0, its 2 nearest Ti (at first 1.95 to 2.01 Å away) move about 0.2 Å outwards, and its nearest Sn (at first 2.07 Å away) moves about 0.4 Å inwards.", "At a charge of +1, DD-RSH-CAM leaves a force of 0.8 eV/Å, net of any in the perfect cell, on an atom of a localised state that misses being stable by 0.03 eV, so that state might gain up to some tenths of an eV by relaxing.", "No run was made at a negative charge, since the search stops where PBEsol shows no level of the defect's own for more electrons, so such a state isn't ruled out.", "The remaining notes are on the crystal's structure and ground state.", "Another structure of this formula, one from the Materials Project in space group Cmmm, lies 24 meV per atom below the crystal."]}, "run_times": {"this_property": ["Our DFT code, r²SCAN DFPT permittivity and Born charges with their ground state (12 atoms, 5×5×5 k-mesh, further k-points of its own for the field's response): 9 s on 16 vCPUs (AMD EPYC).", "Our DFT code, RPA@r²SCAN dielectric matrix at one q-point with its ground state (12 atoms, 4 k-points, 1,214 empty bands, 150 eV screening cutoff): 29 s on 16 vCPUs (AMD EPYC).", "Our DFT code, DD-RSH-CAM single point (12 atoms, 4×4×4 k-mesh): 24 s on 16 vCPUs (AMD EPYC).", "Our DFT code, r²SCAN single point (12 atoms, 4×4×4 k-mesh): 8 s on 4 vCPUs (AMD EPYC).", "Our DFT code, HSE06 single point (12 atoms, 4×4×4 k-mesh): 14 s on 16 vCPUs (AMD EPYC).", "Our DFT code, r²SCAN single point with band energies (12 atoms, 5×5×5 k-mesh, bands at 4 k-points): 9 s on 4 vCPUs (AMD EPYC).", "Our DFT code, r²SCAN DFPT Γ-point phonons, permittivity and Born charges with their ground state (12 atoms, 5×5×5 k-mesh, further k-points of its own for the field's response): 26 s on 16 vCPUs (AMD EPYC).", "Our DFT code, r²SCAN DFPT Γ-point phonons with their ground state (12 atoms, 8×8×8 k-mesh): 53 s on 16 vCPUs (AMD EPYC).", "pydefect, finite-size charge corrections, 16 runs: 2 to 7 s each on 4 vCPUs, summing to 48 s.", "Its runs, timed or not, include those on the perfect crystal, and the semilocal search for the defect's structures."]}}